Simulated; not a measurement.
{"material": "amorphous Er₀.₆La₀.₄O₁.₅ on 4H-SiC", "family": "amorphous insulators on GaN and silicon carbide", "design": {"channel": "4H-SiC", "host": "Er", "guest": "La", "share": 0.4, "nitrogen": 0}, "what": "one cell of amorphous Er₀.₆La₀.₄O₁.₅", "formula": "Er23La15O57", "method": "Quenched from the melt with the learned potential PET-MAD, which also gave the vibrations, and relaxed with its cell in r²SCAN (our DFT code). The gap with vibrations is from one snapshot, so its difference from the gap at rest is noisy. A gap is at Γ. It passes over one filled level for every 20 anions, and up to as many empty ones that are spread over fewer than ten atoms. The optical permittivity is from r²SCAN in VASP.", "check_against_measurements": {"summary": "Barriers for holes were compared with 18 photoemission values from three groups, mostly of simple oxides on GaN. A change of insulator within one group's values was 0.63 eV off, against 1.03 eV for predicting no change, but among the metal oxides alone it was hardly better than predicting no change. Barriers for electrons failed the same check (1.6 eV off, no better than no change), and oxynitrides, the interface's own dipole and the other properties are unchecked.", "properties": {"barrier for holes": {"bar": "missed, with an error in a change of 0.63 eV, where 0.5 was allowed and predicting no change gives 1.03", "least_change_taken_as_resolved": "0.65 eV"}}, "failed": {"barrier for electrons": "an error in a change of 1.63 eV, against a bar of 0.50 and 1.60 for predicting no change"}}, "known_limit": "Against 12 measured cases on GaN and SiC, ten of this method's conduction edges were within about 0.8 eV, as often high as low. MgO's was about 3 eV too low, and that of an oxide of Al and Ti 1.5 eV too high. So a change in the barrier for electrons between insulators was no better than predicting none. Where our DFT code holds a lanthanide's 4f shell in the core, it uses pslibrary's PAW files with an added f projector. That projector was set by agreement with VASP, so a repeat in VASP isn't wholly independent.", "caveats": ["The learned potential treated Er as Y. DFT has Er with its 4f shell in the core, so the edges leave out any 4f levels.", "By our own rule, a cell is partly crystallised if its cations' strongest Bragg peak is over half a perfect crystal's. Glassy ones have 0.15 to 0.4 of it, and some lie between.", "The hybrid's gaps of these glasses can miss those of real films by about 2 eV either way. Silica's is 9.9 eV against a measured 8.9 (Afanas'ev and Stesmans, 2000), and MgO's barriers on GaN are 2.3 eV for holes and 0.1 for electrons, against a measured 1.2 and 2.8 (Supardan and colleagues, 2019)."], "quench_ps": 13.8, "partly_crystallised": true, "density_g_cm3": 7.64, "optical_permittivity_zz": 3.931, "gap_ev": {"r2scan": 3.778, "hse06": 4.76, "dielectric_dependent_pbe0": 5.534, "dielectric_dependent_pbe0_with_vibrations": 5.543}, "cations": {"Er": {"anions_around": 6.217, "median_bond_angstrom": 2.253}, "La": {"anions_around": 6.2, "median_bond_angstrom": 2.452}}, "largest_force_left_ev_angstrom": 0.026, "structure_from_learned_potential": {"lattice_angstrom": [[11.491, 0.0, 0.0], [0.0, 11.491, 0.0], [0.0, 0.0, 11.491]], "sites_fractional": [["O", 0.5061, 0.9394, 0.6132], ["Er", 0.162, 0.7814, 0.8494], ["La", 0.9167, 0.7347, 0.3502], ["O", 0.0284, 0.8273, 0.5141], ["La", 0.431, 0.3522, 0.8802], ["La", 0.1747, 0.2917, 0.0575], ["O", 0.8179, 0.9571, 0.6297], ["O", 0.3013, 0.442, 0.1131], ["Er", 0.6676, 0.858, 0.9321], ["O", 0.2994, 0.1599, 0.8401], ["Er", 0.1401, 0.5169, 0.7777], ["Er", 0.1518, 0.2481, 0.7503], ["Er", 0.1557, 0.9599, 0.5916], ["O", 0.0469, 0.8854, 0.998], ["O", 0.2233, 0.2776, 0.279], ["Er", 0.3715, 0.7568, 0.3694], ["O", 0.544, 0.7933, 0.0797], ["Er", 0.893, 0.3029, 0.2289], ["La", 0.4608, 0.0695, 0.4513], ["O", 0.0472, 0.9063, 0.757], ["O", 0.2309, 0.3863, 0.63], ["O", 0.7888, 0.6716, 0.5758], ["O", 0.9753, 0.246, 0.3919], ["O", 0.6687, 0.1265, 0.4248], ["Er", 0.9046, 0.7875, 0.6813], ["O", 0.7918, 0.2061, 0.7889], ["La", 0.3945, 0.4818, 0.5587], ["La", 0.4191, 0.6303, 0.0644], ["Er", 0.185, 0.0222, 0.9167], ["O", 0.0154, 0.5628, 0.4291], ["O", 0.474, 0.3838, 0.408], ["La", 0.6434, 0.5087, 0.3833], ["O", 0.3042, 0.9142, 0.2557], ["Er", 0.407, 0.7854, 0.6747], ["Er", 0.8933, 0.4972, 0.5924], ["O", 0.4922, 0.6782, 0.526], ["Er", 0.4465, 0.0666, 0.7546], ["O", 0.5259, 0.5188, 0.1984], ["O", 0.4542, 0.1432, 0.258], ["Er", 0.9036, 0.9826, 0.098], ["O", 0.0489, 0.9592, 0.2398], ["O", 0.2685, 0.5829, 0.4211], ["O", 0.2164, 0.3811, 0.8828], ["O", 0.5232, 0.4416, 0.7104], ["La", 0.1531, 0.5313, 0.2499], ["Er", 0.4162, 0.3406, 0.2324], ["O", 0.7165, 0.3631, 0.2558], ["O", 0.8109, 0.7451, 0.8487], ["O", 0.8053, 0.0053, 0.9269], ["O", 0.2834, 0.9303, 0.7489], ["O", 0.2393, 0.0905, 0.0835], ["La", 0.6593, 0.5869, 0.7993], ["O", 0.7324, 0.6702, 0.3059], ["La", 0.6531, 0.2855, 0.6425], ["Er", 0.6727, 0.1477, 0.948], ["O", 0.4684, 0.1865, 0.6053], ["O", 0.5385, 0.5107, 0.9487], ["O", 0.2757, 0.8203, 0.5182], ["O", 0.5386, 0.0015, 0.9122], ["O", 0.7795, 0.444, 0.7409], ["O", 0.0199, 0.6318, 0.6769], ["O", 0.8102, 0.8192, 0.0971], ["O", 0.0825, 0.6285, 0.9225], ["Er", 0.1608, 0.8241, 0.1459], ["Er", 0.6598, 0.4336, 0.0829], ["O", 0.5558, 0.2191, 0.8195], ["Er", 0.1443, 0.6731, 0.5367], ["Er", 0.6653, 0.8334, 0.2256], ["Er", 0.9147, 0.681, 0.007], ["O", 0.0579, 0.1285, 0.6308], ["Er", 0.2013, 0.0694, 0.2731], ["O", 0.7837, 0.2769, 0.0438], ["O", 0.7982, 0.5299, 0.9842], ["O", 0.0253, 0.3933, 0.1301], ["La", 0.8882, 0.3609, 0.8873], ["O", 0.7892, 0.8944, 0.3707], ["O", 0.0477, 0.1622, 0.8948], ["La", 0.8625, 0.0672, 0.4369], ["O", 0.5312, 0.8676, 0.3598], ["O", 0.2824, 0.6822, 0.2051], ["O", 0.0115, 0.3853, 0.7209], ["La", 0.6556, 0.8289, 0.5242], ["O", 0.5372, 0.2791, 0.073], ["O", 0.2797, 0.8465, 0.9889], ["Er", 0.6499, 0.1705, 0.2367], ["O", 0.028, 0.6825, 0.1828], ["O", 0.8447, 0.1202, 0.2303], ["Er", 0.9107, 0.0603, 0.7716], ["O", 0.5526, 0.7593, 0.7996], ["O", 0.6441, 0.0161, 0.1272], ["La", 0.1467, 0.2754, 0.4698], ["O", 0.2595, 0.6586, 0.7175], ["O", 0.7565, 0.4015, 0.5053], ["La", 0.4366, 0.9839, 0.0986], ["O", 0.2339, 0.0886, 0.462]]}, "structure_after_r2scan": {"lattice_angstrom": [[11.375, -0.252, -0.12], [-0.252, 11.499, -0.052], [-0.12, -0.052, 11.377]], "sites_fractional": [["O", 0.5112, 0.9407, 0.6168], ["Er", 0.1615, 0.7786, 0.8448], ["La", 0.9204, 0.751, 0.3432], ["O", 0.0274, 0.8279, 0.5212], ["La", 0.4302, 0.3479, 0.8696], ["La", 0.1749, 0.2844, 0.0584], ["O", 0.8191, 0.9498, 0.6336], ["O", 0.3006, 0.4413, 0.1225], ["Er", 0.6626, 0.8561, 0.9318], ["O", 0.293, 0.1575, 0.8297], ["Er", 0.1438, 0.5175, 0.7804], ["Er", 0.1435, 0.2508, 0.7498], ["Er", 0.1561, 0.9608, 0.5925], ["O", 0.0401, 0.8756, 0.9967], ["O", 0.2293, 0.2638, 0.2739], ["Er", 0.3669, 0.7588, 0.3715], ["O", 0.5445, 0.7921, 0.0781], ["Er", 0.8933, 0.3039, 0.2291], ["La", 0.462, 0.0612, 0.4476], ["O", 0.0507, 0.9125, 0.7623], ["O", 0.234, 0.3867, 0.6367], ["O", 0.782, 0.6647, 0.595], ["O", 0.9801, 0.2596, 0.3926], ["O", 0.6701, 0.1336, 0.4224], ["Er", 0.9061, 0.7875, 0.6861], ["O", 0.7937, 0.2003, 0.7897], ["La", 0.3931, 0.4921, 0.5585], ["La", 0.4203, 0.6196, 0.0682], ["Er", 0.18, 0.0197, 0.9074], ["O", 0.0049, 0.5776, 0.4314], ["O", 0.4668, 0.3904, 0.4071], ["La", 0.6479, 0.5078, 0.3815], ["O", 0.3046, 0.913, 0.2562], ["Er", 0.4083, 0.7903, 0.6765], ["Er", 0.8936, 0.5007, 0.5966], ["O", 0.4843, 0.686, 0.5276], ["Er", 0.4439, 0.0661, 0.7516], ["O", 0.5333, 0.5119, 0.1967], ["O", 0.4569, 0.1419, 0.2562], ["Er", 0.9068, 0.9796, 0.099], ["O", 0.0497, 0.9491, 0.2377], ["O", 0.2593, 0.5877, 0.4235], ["O", 0.2145, 0.3817, 0.8848], ["O", 0.5259, 0.4394, 0.7046], ["La", 0.1465, 0.5337, 0.2485], ["Er", 0.4181, 0.3365, 0.2312], ["O", 0.7188, 0.3631, 0.254], ["O", 0.813, 0.7503, 0.8527], ["O", 0.8052, 0.003, 0.929], ["O", 0.285, 0.9269, 0.746], ["O", 0.2338, 0.0814, 0.0795], ["La", 0.6656, 0.588, 0.7967], ["O", 0.7231, 0.6872, 0.325], ["La", 0.6535, 0.2849, 0.641], ["Er", 0.6764, 0.1428, 0.9443], ["O", 0.4646, 0.1812, 0.6033], ["O", 0.5392, 0.5075, 0.9476], ["O", 0.2738, 0.8244, 0.5175], ["O", 0.5387, 0.9965, 0.9063], ["O", 0.7833, 0.4424, 0.7437], ["O", 0.0237, 0.6389, 0.6854], ["O", 0.8126, 0.8176, 0.1073], ["O", 0.0846, 0.6275, 0.9247], ["Er", 0.1626, 0.8225, 0.1394], ["Er", 0.6593, 0.4296, 0.0798], ["O", 0.5573, 0.2158, 0.8206], ["Er", 0.1398, 0.677, 0.5392], ["Er", 0.6644, 0.8398, 0.2278], ["Er", 0.9175, 0.6893, 0.006], ["O", 0.055, 0.1259, 0.6254], ["Er", 0.2042, 0.0624, 0.2701], ["O", 0.7791, 0.2778, 0.0438], ["O", 0.8012, 0.5322, 0.9876], ["O", 0.0245, 0.386, 0.1236], ["La", 0.8911, 0.3663, 0.894], ["O", 0.7924, 0.9073, 0.3691], ["O", 0.0481, 0.1579, 0.8937], ["La", 0.8632, 0.0795, 0.4428], ["O", 0.5299, 0.8678, 0.3576], ["O", 0.2818, 0.6842, 0.2035], ["O", 0.0119, 0.3892, 0.7205], ["La", 0.6586, 0.8249, 0.5248], ["O", 0.5333, 0.2769, 0.0739], ["O", 0.2764, 0.8493, 0.984], ["Er", 0.6498, 0.1718, 0.2333], ["O", 0.0282, 0.6835, 0.1801], ["O", 0.8512, 0.1229, 0.2259], ["Er", 0.9067, 0.0576, 0.7746], ["O", 0.5553, 0.757, 0.7971], ["O", 0.6448, 0.0167, 0.1259], ["La", 0.1596, 0.2697, 0.4677], ["O", 0.262, 0.6595, 0.7179], ["O", 0.7587, 0.402, 0.5057], ["La", 0.4352, 0.9799, 0.0934], ["O", 0.2325, 0.0818, 0.4593]]}, "run_times": ["r²SCAN and HSE06 on the channel's crystal in our DFT code (8 atoms): 8 s on 16 vCPUs (Intel Xeon).", "melt, quench and vibrations of the glass with PET-MAD, 6 runs (95 atoms): 1,516 to 1,742 s each on 4 vCPUs (AMD EPYC).", "r²SCAN relaxation of the glass in our DFT code, 6 runs (95 atoms): 236 to 958 s each on 16 vCPUs (Intel Xeon).", "levels of the glass in our DFT code, once with HSE06 and twice with dielectric-dependent PBE0, 6 runs (95 atoms): 348 to 632 s each on 16 vCPUs (Intel Xeon).", "melt and quench of the insulator on the channel with PET-MAD, 10 runs (270 atoms): 1,039 to 1,604 s each on 16 vCPUs (AMD EPYC).", "r²SCAN relaxation of the stack in our DFT code, 10 runs (366 atoms): 341 to 584 s each on 16 vCPUs (Intel Xeon)."]}